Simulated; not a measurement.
{"formula": "CuAuAl2O4", "space_group": "P-6m2", "property": "refractive index and optical absorption", "method": {"name": "r²SCAN by independent particles, moved to HSE06's gap, without excitons, local fields, phonons or spin–orbit coupling", "program": "dft", "known_error": "In our tests on 54 crystals with direct gaps over 1.2 eV, it missed the refractive index measured below the gap by 3% on average, while Abbe numbers were about a quarter too high, and absorption near the edge was often only half the measured."}, "notes": ["If p, d or f levels of Au form a band edge, spin–orbit coupling mixes them, which can shrink the spread between polarisations.", "The onsets share the error of HSE06's gap. In our tests on 80 compounds of Cu or Ag, HSE06 missed the measured gap by 0.35 eV on average, and was usually too narrow.", "The remaining notes are on the crystal's structure and ground state.", "r²SCAN binds monovalent Cu in oxides too weakly against divalent Cu and the metal, by about 0.1 eV for each Cu atom in our test against measurement. So it makes Cu₂O unstable against CuO and Cu, though the real one is stable.", "r²SCAN puts Cu's and Ag's filled d levels too high, so such a compound's gap is typically 0.8 to 1.5 eV too narrow, and can close."], "caution": "Some of these results are doubtful; see the notes after them.", "structure": {"cell": {"a": 2.875, "c": 11.766}, "sites": [["Cu", "1a", 0, 0, 0], ["Au", "1d", "1/3", "2/3", 0.5], ["Al", "2i", "2/3", "1/3", 0.2394], ["O", "2g", 0, 0, 0.158], ["O", "2h", "1/3", "2/3", 0.3198]], "relaxed_in": "r²SCAN", "starting_structure": "a calculated one from the Open Quantum Materials Database"}, "values": {"refractive_index_at_long_wavelengths": 2.48, "electronic_permittivity": 6.15, "refractive_index_at_589_nm": 2.76, "refractive_index_at_589_nm_by_polarisation": {"across c": 2.97, "along c": 2.26}, "birefringence_at_long_wavelengths": 0.436, "birefringence_at_589_nm": 0.712, "abbe_number": null, "onset_of_direct_absorption_at_1_per_μm_eV": 2.83, "onset_above_band_gap_eV": 0.61, "onset_of_direct_absorption_at_10_per_μm_eV": 2.83, "direct_absorption_at_589_nm_per_μm": 0, "efficiency_of_an_ideal_solar_cell_0.5_μm_thick_by_direct_absorption_percent": 5.0}, "ground_state": {"method": "r²SCAN", "program": "dft", "energy_above_hull_meV_per_atom": 77, "magnetic_order": "none"}, "notes_on_the_results": {"notes": ["Every transition is moved up by 0.45 eV, which makes the least direct gap 2.83 eV, as in HSE06. The band gap in HSE06 is 2.22 eV, and without phonons nothing is absorbed between the two.", "The transition across r²SCAN's least direct gap, at L, is allowed: its Kane energy 2|p|²/m is 4.85 eV, as a mean over polarisations (7.3 across c and 0.00 along c).", "Some polarisation reaches 1 per μm at 2.83 eV, and at 3.13 eV all of them do, a spread of 0.30 eV. By axis, it is first reached at 2.83 eV across c and 3.13 eV along c.", "Up to 10 eV, the mean ε₂, smoothed, has peaks of 10 at 3.7 eV and 4.0 at 6.1 eV.", "The mean index rises by 0.3586 from 656 to 486 nm, for an Abbe number of 4.9, which doesn't count, since with phonons the crystal would absorb some of that light across its indirect gap.", "Sunlight (AM1.5G) offers 10.3 mA/cm² above the band gap of 2.22 eV, of which a film 500 nm thick on a mirror, with no reflection at its front, absorbs 2.9 by direct transitions. With only the radiative loss of a perfect absorber with that gap, a film's efficiency would be 5.0%. With so indirect a gap a real film also absorbs with a phonon's help, as silicon does, and could be far more efficient.", "Spin–orbit coupling, which is left out, narrows the least direct gap by 0.33 eV, and may move the onsets by as much. A solar cell's efficiency could be far from this one."]}, "run_times": {"this_property": ["HSE06 single point with band energies (8 atoms, 300 k-points, bands at 5 k-points): 22 s on 16 vCPUs (AMD EPYC).", "r²SCAN single point with independent-particle optics, 2 runs (8 atoms, 300 k-points): 9 s (1 k-point for the optics, 12 empty bands) and 2.4 min (21 empty bands) on 4 vCPUs (AMD EPYC).", "Together these used 16 vCPU-minutes."]}}